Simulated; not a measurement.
{"case": "Sb in place of Ge or Si at the interface of CoSi₂(001) on Si₀.₅Ge₀.₅(001)", "method": "The results below are calculated by density functional theory, and not measured. Each follows the name of its functional. The learned potential PET-MAD relaxed 243 starting structures. From its lowest and displacements of the best, r²SCAN in our DFT code (PAW, 500 eV, Gaussian smearing of 0.1 eV) relaxed 24 to 0.02 eV/Å on a shifted 3×3 k-mesh, and gave the listed sites' values on 5×5. The slab has a dipole correction. Its two ends are held, at the distance that PET-MAD's relaxation or else the clean cell gave, unless r²SCAN's stress across it was over 0.3 GPa and so reset that. HSE06, also in our DFT code, ran on the whole cell at r²SCAN's structures. Its value is its difference from r²SCAN on 3×3, added to r²SCAN's. Taking that on 2×2 instead moves the energies and shifts that are given by up to 0.06 eV. For 5 of HSE06's sites our DFT code warned that a state with a gap or unpaired electrons might lie lower, which wasn't pursued. Band edges are the bulk crystal's in the same functional, placed in the cell by the potential at its atoms. For the lower density, only each region's lowest site, and any undistorted rival of a distorted one, were relaxed again by r²SCAN in a wider cell, with spin where they had it and values on 3×3. The meshes leave a change of under about 0.03 eV between the densities unresolved. A site has spin only where a moment is given. Nothing has spin–orbit coupling.", "check_against_measurements": "This method failed its check against measurements: r²SCAN missed 14 segregation and partition energies at silicides and germanides by 0.46 eV (root mean square), against 0.28 eV for guessing zero, though nearly all of those rest on one study each and about half weren't at equilibrium. Its shifts at the lowest site missed 22 measured changes in the effective barrier, mostly at unknown densities of dopant, by 0.26 eV, against 0.29 eV for guessing no change, and had the right sign for only 11 of the 15 that were 0.1 eV or more. No measurement tested the segregation energy from the semiconductor's interior, which site is lowest, the barriers themselves, or any value in HSE06 or at the lower density.", "numerical_checks": "In 24 cases at contacts, r²SCAN single points in VASP came within 0.08 eV of our DFT code's for one segregation energy each and any shift, and a finer k-mesh moved those by up to 0.04 eV. A longer search found no lower site for that energy but for a form of Se in Si that only a dense sheet can take. A slab thinner by a fifth moved four dopants' energies at one contact by up to 0.07 eV from the semiconductor's interior and 0.13 eV from the metal's.", "limits": "This is one ordered interface at 0 K, with one dopant atom in each cell. It has no steps, dislocations, vacancies, clusters or second phases, which can dominate a real sample, and nothing tests whether so much of the dopant would dissolve.", "interface": "Calculated figures here are r²SCAN's, unless another method is named. CoSi₂ (fluorite type, space group Fm-3m, with a = 5.32 Å before straining) is laid with its (001) face on Si₀.₅Ge₀.₅(001), and its [1 0 0] direction along the semiconductor's [1 0 0]. The semiconductor has r²SCAN's own lattice, and the contact is strained to fit it, by +4.4% both along that direction and across it. That leaves it under a mean tension of 6.9 GPa, which a relaxed film lacks. That stress lowers a dopant's energy inside the contact by about 0.21 eV for each 5 Å³ that it adds, and does the opposite for one that shrinks the crystal. The SiGe is an ordered stand-in for the random alloy, in which every atom has two Si and two Ge neighbours. The Si₀.₅Ge₀.₅ ends in a plane of 2 Si and 2 Ge. The next plane has 2 Si, and the one over it 8 Si. At the interface, 2 Si lie off the contact's own sites, and are counted with it. The bonds from the semiconductor to the contact, up to 1.2 times the sum of the covalent radii, are 4 Si–Si of 2.29 to 2.39 Å and 4 Ge–Si of 2.34 to 2.42 Å. The slab has 29 Å of the semiconductor under 14 Å of the contact. The contact's far face is held on the strained crystal's sites, and is bare. Hydrogen closes every bond of the semiconductor's far face. The learned potential PET-MAD searched over where each crystal ends and how the two lie, with single atoms of Co and Si added or removed, and r²SCAN relaxed 10 of its lowest structures. The lowest of those was taken. Short anneals with that potential then found no lower arrangement of the same atoms. The search may have missed a lower structure, and kept only abrupt ones, so any mixing or further reaction of the two crystals is left out. The structure wasn't compared with a measured one.", "definitions": "The segregation energy is that of the cell with Sb on the lowest site found at the interface, less that with it on the lowest found in one side's interior, both in place of Ge or Si. It is negative where the dopant prefers the interface, which reaches from about 3.9 Å under the boundary to 3.8 Å over it. The boundary is the height at which Si₀.₅Ge₀.₅, below, meets CoSi₂. The energies in sites count from that lowest site at the interface. Every cell is neutral and has one dopant, so in an interior too the dopants form a sheet. Its carriers can pass to the other side, 1 to 2 nm away, so that reference isn't a bulk crystal's at a set Fermi level. The shift is the doped cell's barrier for electrons less the clean cell's, from the electrostatic potential at the deep atoms of each side, so that it includes any band bending in the first 1 to 2 nm. The barrier for holes changes by as much the other way. A barrier lies between the Fermi level and a band edge of bulk Si₀.₅Ge₀.₅, and is negative where the Fermi level is in that band. Sb was also tried in place of Co or as an interstitial, with DFT only where the potential put that near the lowest. Sites that replace different atoms are compared at the chemical potentials that the crystals Si, Ge and CoSi₂ set.", "warnings": ["In r²SCAN the fit leaves CoSi₂ under a mean tension of 6.9 GPa, which can move a misfitting dopant's energy there by tenths of an eV from a relaxed film's.", "Some of these results are doubtful; see the notes after them."], "dopant_density_in_1e14_per_cm2": 1.62, "segregation_energy_eV": {"from the interior of Si₀.₅Ge₀.₅": {"r2SCAN": -0.56, "HSE06": -0.66}, "from the interior of CoSi₂": {"r2SCAN": -0.73, "HSE06": -0.54}}, "electron_barrier_shift_eV": {"r2SCAN": -0.33, "HSE06": -0.44}, "lowest_site_at_the_interface": {"relaxed_in": "r2SCAN", "place": "the first atomic layer of Si₀.₅Ge₀.₅", "sort": "in place of Ge", "height_over_the_boundary_A": -0.5, "neighbours": "3 Si at 2.56 to 2.64 Å and 1 Ge at 2.61 Å", "replaces_atom": 84}, "partition_energy_eV": {"inside CoSi₂ less inside Si₀.₅Ge₀.₅": {"r2SCAN": 0.17, "HSE06": -0.12}}, "barriers_eV": {"r2SCAN": {"clean": {"for electrons": 0.4, "for holes": 0.2}, "doped": {"for electrons": 0.07, "for holes": 0.53}}, "HSE06": {"clean": {"for electrons": 0.59, "for holes": 0.34}, "doped": {"for electrons": 0.15, "for holes": 0.78}}}, "at_a_lower_density_in_r2SCAN": {"dopant_density_in_1e14_per_cm2": 0.81, "segregation_energy_eV": {"from the interior of Si₀.₅Ge₀.₅": -0.5, "from the interior of CoSi₂": -0.7}, "electron_barrier_shift_eV": -0.2, "neighbours_at_the_interface": "3 Si at 2.54 to 2.63 Å and 1 Ge at 2.61 Å"}, "sites": [{"relaxed_in": "r2SCAN", "place": "the interior of Si₀.₅Ge₀.₅", "sort": "in place of Si", "height_over_the_boundary_A": -15.7, "neighbours": "2 Si at 2.58 Å and 2 Ge at 2.62 Å", "replaces_atom": 44, "counts_as_the_interface": false, "energy_eV": {"r2SCAN": 0.6}, "raises_the_upper_ends_levels_against_the_lowers_by_eV": {"r2SCAN": 0.54}}, {"relaxed_in": "r2SCAN", "place": "the interior of Si₀.₅Ge₀.₅", "sort": "in place of Ge", "height_over_the_boundary_A": -15.7, "neighbours": "2 Si at 2.58 Å and 2 Ge at 2.62 Å", "replaces_atom": 46, "counts_as_the_interface": false, "energy_eV": {"r2SCAN": 0.56, "HSE06": 0.66}, "raises_the_upper_ends_levels_against_the_lowers_by_eV": {"r2SCAN": 0.53}}, {"relaxed_in": "r2SCAN", "place": "the seventh atomic layer of Si₀.₅Ge₀.₅", "sort": "in place of Si", "height_over_the_boundary_A": -8.8, "neighbours": "2 Si at 2.57 to 2.58 Å and 2 Ge at 2.62 Å", "replaces_atom": 55, "counts_as_the_interface": false, "energy_eV": {"r2SCAN": 0.51}, "raises_the_upper_ends_levels_against_the_lowers_by_eV": {"r2SCAN": 0.46}}, {"relaxed_in": "r2SCAN", "place": "the third atomic layer of Si₀.₅Ge₀.₅", "sort": "in place of Si", "height_over_the_boundary_A": -3.2, "neighbours": "2 Si at 2.55 to 2.58 Å and 2 Ge at 2.63 Å", "replaces_atom": 79, "counts_as_the_interface": true, "energy_eV": {"r2SCAN": 0.23, "HSE06": 0.24}, "electron_barrier_shift_eV": {"r2SCAN": -0.46, "HSE06": -0.63}}, {"relaxed_in": "r2SCAN", "place": "the second atomic layer of Si₀.₅Ge₀.₅", "sort": "in place of Ge", "height_over_the_boundary_A": -1.8, "neighbours": "2 Si at 2.55 to 2.57 Å and 2 Ge at 2.59 to 2.61 Å", "replaces_atom": 82, "counts_as_the_interface": true, "energy_eV": {"r2SCAN": 0.21}, "electron_barrier_shift_eV": {"r2SCAN": -0.44}}, {"relaxed_in": "r2SCAN", "place": "the first atomic layer of Si₀.₅Ge₀.₅", "sort": "in place of Si", "height_over_the_boundary_A": -0.5, "neighbours": "3 Si at 2.55 to 2.66 Å and 1 Ge at 2.61 Å", "replaces_atom": 83, "counts_as_the_interface": true, "energy_eV": {"r2SCAN": 0.03}, "electron_barrier_shift_eV": {"r2SCAN": -0.35}}, {"relaxed_in": "r2SCAN", "place": "the first atomic layer of Si₀.₅Ge₀.₅", "sort": "in place of Ge", "height_over_the_boundary_A": -0.5, "neighbours": "3 Si at 2.56 to 2.64 Å and 1 Ge at 2.61 Å", "replaces_atom": 84, "counts_as_the_interface": true, "energy_eV": {"r2SCAN": 0.0, "HSE06": 0.0}, "electron_barrier_shift_eV": {"r2SCAN": -0.33, "HSE06": -0.44}}, {"relaxed_in": "r2SCAN", "place": "the first atomic layer of CoSi₂", "sort": "in place of Si", "height_over_the_boundary_A": 0.2, "neighbours": "5 Si at 2.61 to 3.08 Å and 1 Ge at 2.77 Å", "replaces_atom": 101, "counts_as_the_interface": true, "energy_eV": {"r2SCAN": 0.0, "HSE06": 0.04}, "electron_barrier_shift_eV": {"r2SCAN": -0.03, "HSE06": -0.07}}, {"relaxed_in": "r2SCAN", "place": "the interior of CoSi₂", "sort": "in place of Si", "height_over_the_boundary_A": 9.5, "neighbours": "4 Co at 2.44 Å and 2 Si at 2.68 to 2.69 Å", "replaces_atom": 136, "counts_as_the_interface": false, "energy_eV": {"r2SCAN": 0.73, "HSE06": 0.54}}], "change_in_an_electrons_potential_energy": {"about": "In r²SCAN, with the dopant on that lowest site: the median over the other atoms in slices of 4 Å, against the deep atoms of Si₀.₅Ge₀.₅.", "height_over_the_boundary_A": [-29, -25, -22, -19, -14, -10, -6, -2, 2, 6, 10, 13], "eV": [0.0, 0.0, 0.0, 0.0, 0.0, -0.01, -0.02, -0.01, 0.2, 0.3, 0.33, 0.33]}, "structures": {"about": "Cartesian positions in Å, both relaxed in r²SCAN. The doped one has the lowest site at the interface, and began from PET-MAD's relaxed structure. Atoms count from 1.", "cell": [[5.5488, 5.5488, 0.0], [-5.5488, 5.5488, 0.0], [0.0, 0.0, 58.5218]], "boundary_z": 37.38, "held_atoms": [1, 2, 3, 5, 17, 18, 19, 21, 33, 34, 35, 36, 37, 38, 39, 40, 140, 141, 142, 148, 149, 150, 156, 157, 158, 164, 165, 166], "clean": ["Si -1.168 4.295 7.867", "Ge 1.553 7.168 7.828", "Si -0.082 8.240 9.183", "Si -1.411 6.861 10.554", "Ge -2.792 5.506 9.125", "Ge 1.311 9.671 10.528", "Si 5.502 5.513 11.938", "Si -1.378 9.678 13.321", "Ge -2.764 8.304 11.919", "Ge 1.336 1.368 13.312", "Si -0.050 2.745 14.710", "Si 4.167 6.909 16.096", "Ge 2.784 5.526 14.701", "Ge 1.335 4.140 16.093", "Si -0.050 5.525 17.485", "Ge 2.783 8.302 17.483", "Si -1.167 9.845 7.867", "Ge 1.554 1.619 7.828", "Si -0.081 2.692 9.183", "Si 4.139 6.861 10.554", "Ge 2.757 5.506 9.125", "Ge 1.312 4.122 10.528", "Si -0.046 5.514 11.938", "Si -1.378 4.130 13.321", "Ge 2.785 8.304 11.919", "Ge 1.336 6.917 13.312", "Si -0.050 8.294 14.710", "Si -1.382 6.909 16.096", "Ge -2.765 5.526 14.701", "Ge 1.335 9.689 16.093", "Si 5.499 5.525 17.485", "Ge -2.765 8.302 17.483", "H -0.083 5.286 7.658", "H -1.570 3.881 6.498", "H 1.099 6.715 6.441", "H 2.569 8.284 7.572", "H -1.569 9.432 6.498", "H -0.082 10.836 7.658", "H 2.572 2.734 7.573", "H 1.099 1.168 6.441", "Si -1.381 4.140 18.874", "Ge 1.334 6.916 18.873", "Si -0.050 8.304 20.263", "Si -1.382 6.918 21.651", "Ge -2.766 5.530 20.262", "Ge 1.334 9.693 21.653", "Si 5.498 5.534 23.042", "Si -1.382 9.697 24.431", "Ge -2.765 8.307 23.041", "Ge 1.333 1.373 24.431", "Si -0.049 2.764 25.820", "Si 4.166 6.925 27.204", "Ge 2.780 5.534 25.820", "Ge 1.334 4.151 27.216", "Si -0.056 5.545 28.598", "Ge -2.761 2.760 28.600", "Si -1.381 9.689 18.874", "Ge 1.334 1.367 18.873", "Si -0.050 2.755 20.263", "Si 4.167 6.918 21.652", "Ge 2.783 5.530 20.262", "Ge 1.334 4.145 21.653", "Si -0.051 5.534 23.042", "Si -1.382 4.148 24.431", "Ge 2.784 8.307 23.041", "Ge 1.333 6.922 24.431", "Si -0.049 8.313 25.820", "Si -1.383 6.925 27.204", "Ge -2.768 5.534 25.820", "Ge 1.334 9.699 27.216", "Si 5.493 5.545 28.598", "Ge -2.761 8.309 28.600", "Si -1.382 4.156 29.988", "Ge 1.332 6.929 29.989", "Si -0.039 8.332 31.377", "Si -1.385 6.933 32.724", "Ge -2.782 5.529 31.378", "Ge 1.334 9.704 32.811", "Si 5.463 5.586 34.149", "Si 4.172 4.173 35.545", "Ge -2.724 8.289 34.161", "Ge 1.326 1.393 35.547", "Si 0.040 2.882 36.912", "Ge 2.626 5.392 36.900", "Si -3.279 5.077 39.275", "Si 5.376 5.679 39.401", "Co 1.346 6.929 40.480", "Si 2.763 8.290 41.833", "Si -0.056 8.303 41.805", "Co 1.348 4.157 43.040", "Si 2.729 5.538 44.360", "Si -0.033 5.538 44.366", "Si 0.428 8.790 39.238", "Si -2.690 8.188 39.405", "Co -1.428 4.158 40.479", "Si -0.069 5.572 41.832", "Si -2.796 5.562 41.812", "Co 4.122 6.932 43.100", "Si -0.033 2.777 44.358", "Si 2.729 8.325 44.367", "Si -1.434 6.941 37.823", "Si -1.382 9.705 29.988", "Ge 1.332 1.381 29.989", "Si -0.039 2.783 31.377", "Si -1.385 1.384 32.724", "Ge 2.767 5.529 31.377", "Ge 1.334 4.155 32.811", "Si -0.085 5.586 34.149", "Si -1.376 4.173 35.545", "Ge -2.724 2.740 34.161", "Ge 1.327 6.942 35.547", "Si 0.040 8.430 36.912", "Ge -2.923 5.392 36.900", "Si 2.270 5.076 39.275", "Si -0.173 5.679 39.401", "Co 1.346 1.380 40.480", "Si -2.786 8.290 41.833", "Si -0.056 2.754 41.805", "Co 1.348 9.706 43.040", "Si -2.820 5.538 44.360", "Si 5.515 5.538 44.366", "Si 0.428 3.241 39.238", "Si 2.859 8.188 39.405", "Co 4.121 4.158 40.479", "Si 5.480 5.572 41.832", "Si 2.753 5.562 41.812", "Co -1.427 6.932 43.100", "Si -0.033 8.325 44.358", "Si 2.729 2.776 44.367", "Si 4.115 6.941 37.823", "Co -1.427 4.157 45.639", "Co 1.348 1.383 45.639", "Co 1.348 6.932 45.639", "Co 4.122 4.157 45.639", "Si -0.037 5.542 46.917", "Si -2.815 5.543 46.927", "Co 4.122 6.932 48.193", "Si -0.040 2.770 49.479", "Si 2.735 8.318 49.486", "Co 4.122 4.157 50.751", "Si 5.509 5.544 52.022", "Si 2.734 5.544 52.022", "Si 2.732 2.773 46.917", "Si -0.038 2.771 46.927", "Co 1.347 9.706 48.196", "Si -2.814 5.545 49.479", "Si 5.508 5.545 49.486", "Co 1.347 6.932 50.751", "Si 2.735 8.318 52.022", "Si -0.041 8.318 52.022", "Si 2.732 8.321 46.917", "Si -0.038 8.320 46.927", "Co 1.347 4.157 48.196", "Si 2.735 5.545 49.479", "Si -0.041 5.545 49.486", "Co 1.347 1.383 50.751", "Si 2.735 2.769 52.022", "Si -0.041 2.770 52.022", "Si 5.511 5.542 46.917", "Si 2.733 5.543 46.927", "Co -1.427 6.932 48.193", "Si -0.040 8.319 49.479", "Si 2.735 2.769 49.486", "Co -1.427 4.157 50.751", "Si -0.040 5.544 52.022", "Si -2.815 5.544 52.022"], "doped": ["Si -1.168 4.295 7.778", "Ge 1.553 7.168 7.738", "Si -0.082 8.240 9.094", "Si -1.410 6.861 10.464", "Ge -2.792 5.506 9.036", "Ge 1.312 9.671 10.438", "Si 5.505 5.516 11.846", "Si -1.375 9.681 13.229", "Ge -2.761 8.307 11.827", "Ge 1.340 1.371 13.219", "Si -0.044 2.749 14.616", "Si 4.173 6.914 16.002", "Ge 2.789 5.530 14.608", "Ge 1.341 4.145 15.998", "Si -0.042 5.531 17.390", "Ge 2.791 8.308 17.388", "Si -1.167 9.845 7.778", "Ge 1.554 1.619 7.739", "Si -0.081 2.692 9.094", "Si 4.139 6.861 10.464", "Ge 2.757 5.507 9.035", "Ge 1.313 4.123 10.438", "Si -0.043 5.516 11.846", "Si -1.375 4.132 13.229", "Ge 2.788 8.307 11.827", "Ge 1.340 6.920 13.219", "Si -0.044 8.298 14.616", "Si -1.376 6.914 16.003", "Ge -2.760 5.530 14.608", "Ge 1.340 9.693 15.999", "Si 5.506 5.531 17.390", "Ge -2.758 8.308 17.388", "H -0.083 5.286 7.569", "H -1.570 3.881 6.409", "H 1.099 6.715 6.352", "H 2.569 8.284 7.483", "H -1.569 9.432 6.409", "H -0.082 10.836 7.569", "H 2.572 2.734 7.484", "H 1.099 1.168 6.352", "Si -1.373 4.147 18.778", "Ge 1.342 6.923 18.777", "Si -0.040 8.312 20.167", "Si -1.372 6.926 21.554", "Ge -2.756 5.538 20.164", "Ge 1.345 9.702 21.555", "Si 5.511 5.543 22.944", "Si -1.368 9.706 24.331", "Ge -2.753 8.316 22.944", "Ge 1.346 1.383 24.334", "Si -0.036 2.774 25.723", "Si 4.178 6.933 27.101", "Ge 2.794 5.545 25.715", "Ge 1.351 4.164 27.113", "Si -0.035 5.557 28.497", "Ge -2.746 2.767 28.501", "Si -1.374 9.696 18.779", "Ge 1.342 1.374 18.777", "Si -0.040 2.763 20.167", "Si 4.178 6.927 21.555", "Ge 2.792 5.538 20.167", "Ge 1.344 4.153 21.557", "Si -0.040 5.543 22.944", "Si -1.370 4.158 24.335", "Ge 2.795 8.318 22.943", "Ge 1.345 6.934 24.331", "Si -0.035 8.324 25.723", "Si -1.367 6.937 27.107", "Ge -2.755 5.545 25.725", "Ge 1.347 9.709 27.121", "Si 5.503 5.556 28.499", "Ge -2.745 8.326 28.500", "Si -1.360 4.163 29.880", "Ge 1.348 6.940 29.896", "Si -0.024 8.342 31.285", "Si -1.383 6.931 32.611", "Ge -2.766 5.542 31.247", "Ge 1.365 9.729 32.695", "Si 5.524 5.625 34.047", "Si 4.287 4.126 35.379", "Ge -2.713 8.273 34.066", "Ge 1.351 1.406 35.510", "Si 0.042 2.887 36.878", "Sb 2.497 5.268 36.815", "Si -3.277 5.082 39.278", "Si 5.370 5.659 39.391", "Co 1.329 6.923 40.475", "Si 2.754 8.288 41.837", "Si -0.069 8.294 41.825", "Co 1.346 4.157 43.040", "Si 2.727 5.538 44.377", "Si -0.040 5.537 44.369", "Si 0.414 8.779 39.247", "Si -2.697 8.168 39.394", "Co -1.443 4.152 40.463", "Si -0.089 5.560 41.837", "Si -2.808 5.554 41.825", "Co 4.125 6.937 43.097", "Si -0.034 2.777 44.367", "Si 2.725 8.323 44.369", "Si -1.447 6.932 37.789", "Si -1.368 9.717 29.896", "Ge 1.341 1.400 29.880", "Si -0.020 2.799 31.284", "Si -1.364 1.399 32.633", "Ge 2.782 5.541 31.291", "Ge 1.352 4.168 32.730", "Si -0.093 5.597 34.055", "Si -1.361 4.203 35.507", "Ge -2.673 2.800 34.058", "Ge 1.278 7.069 35.375", "Si 0.036 8.435 36.895", "Ge -2.943 5.371 36.874", "Si 2.269 5.082 39.442", "Si -0.197 5.676 39.390", "Co 1.336 1.367 40.464", "Si -2.800 8.272 41.837", "Si -0.057 2.756 41.815", "Co 1.339 9.699 43.039", "Si -2.829 5.531 44.370", "Si 5.512 5.537 44.368", "Si 0.405 3.222 39.251", "Si 2.835 8.187 39.397", "Co 4.110 4.145 40.472", "Si 5.475 5.565 41.835", "Si 2.759 5.572 41.864", "Co -1.439 6.922 43.099", "Si -0.042 8.319 44.368", "Si 2.725 2.772 44.370", "Si 4.123 6.955 37.842", "Co -1.430 4.155 45.642", "Co 1.344 1.381 45.642", "Co 1.344 6.930 45.640", "Co 4.118 4.155 45.641", "Si -0.043 5.543 46.921", "Si -2.816 5.544 46.924", "Co 4.121 6.932 48.192", "Si -0.041 2.769 49.478", "Si 2.734 8.318 49.487", "Co 4.122 4.157 50.751", "Si 5.509 5.544 52.022", "Si 2.734 5.544 52.022", "Si 2.732 2.768 46.922", "Si -0.040 2.771 46.923", "Co 1.346 9.705 48.195", "Si -2.815 5.544 49.478", "Si 5.508 5.545 49.487", "Co 1.347 6.932 50.751", "Si 2.735 8.318 52.022", "Si -0.041 8.318 52.022", "Si 2.730 8.318 46.921", "Si -0.042 8.318 46.924", "Co 1.347 4.157 48.194", "Si 2.735 5.545 49.479", "Si -0.042 5.546 49.487", "Co 1.347 1.383 50.751", "Si 2.735 2.769 52.022", "Si -0.041 2.770 52.022", "Si 5.506 5.541 46.921", "Si 2.734 5.545 46.926", "Co -1.429 6.931 48.194", "Si -0.041 8.318 49.478", "Si 2.735 2.769 49.487", "Co -1.427 4.157 50.751", "Si -0.040 5.544 52.022", "Si -2.815 5.544 52.022"]}, "notes_on_the_results": {"warnings": ["In r²SCAN a site in the first atomic layer of CoSi₂ is only 0.00 eV over the interface's lowest and gives a shift of −0.03 eV, so the shift hangs on which is taken.", "On some of the other sites r²SCAN's Fermi level reaches a band edge, which limits their shifts."]}, "run_times": ["r²SCAN relaxation in our DFT code, 27 runs (166 atoms): 219 to 588 s each on 16 vCPUs (AMD EPYC).", "search of the dopant's sites with the learned potential PET-MAD (166 atoms): 492 s on 16 vCPUs (Intel Xeon).", "r²SCAN single point in our DFT code, 29 runs (2 to 166 atoms): 5 to 684 s each on 16 vCPUs (AMD EPYC).", "HSE06 single point in our DFT code, 12 runs (166 atoms): 197 to 483 s each on 32 vCPUs (AMD EPYC).", "HSE06 single point in our DFT code, 2 runs (2 atoms): 6 to 7 s each on 16 vCPUs (AMD EPYC).", "r²SCAN relaxation in our DFT code, 5 runs (332 atoms): 211 to 533 s each on 32 vCPUs (AMD EPYC).", "r²SCAN single point in our DFT code, 4 runs (332 atoms): 198 to 593 s each on 32 vCPUs (AMD EPYC).", "r²SCAN band edges of a bulk crystal in our DFT code, 2 runs (4 atoms): 8 to 9 s each on 16 vCPUs (AMD EPYC).", "HSE06 band edges of a bulk crystal in our DFT code (4 atoms): 20 s on 16 vCPUs (AMD EPYC)."]}